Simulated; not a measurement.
{"fragment": "BN(CH3)2", "formula": "BC2H6N", "face": "Mo(111)", "about": "Part of a network of reactions for the thermal atomic layer deposition of Mo on itself. The slab was cut from the crystal at rev-vdW-DF2's lattice (a = 3.149 Å), and is 9.7 Å thick, with its lowest 50% of atoms held. In rev-vdW-DF2 its surface energy is 8% above that of the lowest face that was tried, (110). In rev-vdW-DF2's tests of this slab with Cl, CO and an adatom, a finer k-mesh than the energies' moved an energy of adsorption by up to 0.03 eV (1.5%), a wider cell (where the site was the same) by 0.010 eV (0.6%), and more held layers by 0.06 eV (3.7%), where the percentages are of those energies' mean size.", "method": "Plane-wave PAW DFT. rev-vdW-DF2 made the structures and vibrations, from starts that learned potentials proposed, and r²SCAN+rVV10, optB88-vdW and RPBE are single points on those structures. optB88-vdW is close kin to rev-vdW-DF2, so their agreement shows little, and RPBE has no dispersion, so it binds large fragments too weakly. A star marks what is adsorbed. Each fragment is alone in its cell on a clean face, where a film that grows is crowded and rough. Energies are electronic, with no zero-point energy unless they say so. The slab is Mo84, with its lowest 42 atoms held, in a cell of 1.20 nm² by 27.5 Å, with a dipole correction. Its k-mesh is 2×2 shifted for structures and 3×3 shifted for energies, which are extrapolated from a Gaussian smearing of 0.2 eV. Each energy had a search for lower electronic states. rev-vdW-DF2's also tested for a magnet, and the other methods have spin only where it found one. Free molecules and solids were relaxed in rev-vdW-DF2 too, in cells and meshes of their own, and each method has one cutoff for them and the slab. Atoms count as bonded within 1.22 times the sum of their covalent radii plus 0.1 Å, and hollows of different stacking aren't told apart. Wavenumbers are with the slab held still, so by the reduced mass the stretch of a bond to one of its atoms is too low, by up to about half where that atom is much the lighter.", "search": "The learned potential PET-MAD relaxed 112 starts, which were made by docking it at random sites. It then tried 64 changes to the lowest. Another learned potential relaxed 144 more starts. DFT relaxed 3 of the proposed structures.", "known_errors": ["Against 9 binding energies of H, O and small molecules on Ru, Rh and Ir, derived from measurements, the mean absolute error was 0.33 eV (29% of the mean size) in rev-vdW-DF2, 0.49 (43%) in r²SCAN+rVV10, 0.33 (29%) in optB88-vdW and 0.29 (25%) in RPBE. In rev-vdW-DF2, all of them were too strong. RPBE's error is mostly that of NH₃ and two alkanes, which it binds too weakly or not at all. In rev-vdW-DF2, 7 differences between them of over 0.2 eV (0.61 on average) were 25% off, and 100% had the right sign. So rev-vdW-DF2 missed our pass mark (0.2 eV and 25%, with differences under 50% off and 85% right in sign). Trends between faces are barely tested. No measured case had a halogen, a precursor or a large ligand, or was on Mo or a compound.", "A random 75 early fragments were searched again, about three times as hard and from another seed. In rev-vdW-DF2 that found a state over 0.1 eV lower (3% of a mean formation energy) in 6 of them, by at most 0.8 eV. The larger ones among them had had about 50 to 65 starts on PET-MAD, where later ones have 112."], "formation_energy_eV": {"reaction": "BH3(g) + NH3(g) + 2 CH4(g) → BN(CH3)2* + 4 H2(g)", "rev-vdW-DF2": -0.95, "r²SCAN+rVV10": -0.86, "optB88-vdW": -0.83, "RPBE": 0.4, "range": "1.35 eV, 178% of their mean size (0.12 eV without RPBE)", "signs": "differ, but only by RPBE's"}, "in_rev-vdW-DF2": {"bonded": "B to 4 Mo; N to 1 Mo", "bonds_to_the_slab_Å": {"B1–Mo(s)": [2.28, 2.33, 2.34, 2.35], "N2–Mo(s)": [2.31]}, "own_bonds_Å": {"B1–N2": 1.49, "N2–C3": 1.47, "N2–C7": 1.48}, "bader_charge_e": -0.64, "bader_charges_e": {"B1": 0.12, "N2": -1.4, "C3": 0.3, "C7": 0.29}, "work_function_eV": {"clean": 4.27, "with_it": 3.76}, "d_band_centre_of_the_bonded_atoms_when_clean_eV": -0.17, "largest_move_of_a_slab_atom_Å": 0.13, "wavenumbers_cm-1": "85 101 110 195 205 228 240 350 424 440 463 814 985 1009 1070 1111 1128 1230 1365 1393 1405 1421 1432 1442 2836 2904 2924 2975 2978 3014", "poses_and_their_eV_above_it_on_the_structures_mesh": [["B to 4 Mo; N to 1 Mo", 0.0], ["B to 4 Mo; N to 1 Mo", 0.02]], "structure_Å": "B1 0.00 0.00 0.65; N2 0.77 0.32 1.89; C3 0.54 1.58 2.62; H4 1.40 1.81 3.28; H5 0.44 2.42 1.91; H6 -0.38 1.50 3.23; C7 0.98 -0.77 2.87; H8 0.09 -0.89 3.51; H9 1.16 -1.71 2.34; H10 1.85 -0.53 3.50; Mo(s) -0.23 0.73 -1.49; Mo(s) 0.61 -1.79 -0.72; Mo(s) 2.25 0.27 0.12; Mo(s) -1.89 -1.24 0.02"}, "run_times": ["a search for a fragment's poses with the learned potential PET-MAD (94 atoms): 672 s on 16 vCPUs (Intel Xeon).", "relaxations with a learned potential, and not DFT (94 atoms): 24 s on one shared H100.", "rev-vdW-DF2 relaxation of a slab, 4 runs (84 to 94 atoms): 71 to 206 s each on 16 vCPUs (AMD EPYC, Intel Xeon).", "rev-vdW-DF2 single point on a slab, with a search for lower electronic states, 3 runs (84 to 94 atoms): 73 to 930 s each on 16 vCPUs (AMD EPYC, Intel Xeon).", "r²SCAN+rVV10 single point on a slab, with a search for lower electronic states, 2 runs (84 to 94 atoms): 220 to 327 s each on 16 vCPUs (AMD EPYC, Intel Xeon).", "optB88-vdW single point on a slab, with a search for lower electronic states, 2 runs (84 to 94 atoms): 70 to 162 s each on 16 vCPUs (AMD EPYC, Intel Xeon).", "RPBE single point on a slab, with a search for lower electronic states, 2 runs (84 to 94 atoms): 80 to 188 s each on 16 vCPUs (AMD EPYC, Intel Xeon).", "rev-vdW-DF2 force constants of an adsorbate by finite differences in the DFT code, 2 runs (94 atoms): 1,358 to 2,140 s each on 16 vCPUs (Intel Xeon)."]}